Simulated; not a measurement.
{"film": "amorphous In–Ga–Zn oxide (In:Ga:Zn = 10:1:1)", "defect": "one H in an oxygen vacancy", "method": "Plane-wave PAW DFT in VASP 6.6.1, with the potentials In_d, Ga_d_GW, Zn, O and H, at 450 eV, in a periodic amorphous cell of about 72 metal atoms, made self-consistent at the one k-point (¼, ¼, ¼). Each run begins with a rough one in PBEsol, which in a charged cell gives a BRMIX warning, as it starts from neutral atoms. Every run is a single point at a structure that r²SCAN relaxed in our DFT code, in a cell that a learned potential had quenched. A defect's structure is a minimum from a search about one site. It needn't be the lowest there, nor its charge the stable one. The cell has one defect for about 100 O, and a uniform background cancels any charge. Its O are matched to the perfect film's by the least movement, which also names any vacant site, and a distance from the defect is from the nearest of that site and its H. r²SCAN and LAK are meta-GGAs, and HSE06 is a screened hybrid. A quadrupole coupling, as NMR sees it, is C_Q = eQV_zz/h, where V_zz is the largest principal value in size of the electric field gradient at the nucleus, with the atoms at rest and no spin. η is that tensor's asymmetry, from 0 to 1, and near 1 the sign of C_Q means little. Q is 2.85783 for ²H, −25.58 for ¹⁷O, 772 for ¹¹⁵In, 107 for ⁷¹Ga and 122 for ⁶⁷Zn, in mb (Pyykkö, Mol. Phys. 116, 1328, 2018), the last good to 8%. The cores are frozen, so their polarisation is left out. The atoms described are any H, any hydroxyl's O, the nearest metal to any H on metal and, where electrons are trapped, the nearby metal or pair of metals whose spheres gain most s electrons in r²SCAN. Beside an H, those must also match the metals that hold the electrons in our DFT code. If that leaves no O or no metal, the most changed one is added, which is that within 4 Å whose 1s level the defect moves most, up or down. In, Ga and Zn count as bonded to O within 2.65, 2.35 and 2.5 Å, and to H within 2.45, 2.2 and 2.25, and H to O within 1.3. Sites with no such form, which can be most of them, give no value. Two sites that lead to one form count once, and a quantity is over those that have it in all its methods.", "film's_making": "The film is modelled by 7 cubic, periodic and stoichiometric cells of 177 atoms, with no surface and no hydrogen of their own. A learned potential cooled each from a melt, at 30 K/ps from 1,900 to 700 K, at no pressure. Most compositions were cooled more slowly, but those like this one then tend to crystallise. 1 more of this film's cells was dropped for beginning to crystallise. r²SCAN relaxed the cells to zero pressure, though a cube keeps a shear stress of about 1 GPa, and aged them: it put a vacancy (neutral, and +2) or a proton at each O, or a hydride beside each metal atom, relaxed, undid that and relaxed again, and kept any form that was over 0.04 eV lower with no O–O or metal–metal bond. A wider search can still find lower ones. A sputtered or ALD film isn't made so, and its structure may differ.", "known_errors": "Against PySCF's r²SCAN with all electrons in 11 small molecules, the gradients at In, Ga and Zn were on average 10 to 12% too small with the usual potentials, and 2 to 4% with semicore ones, which free the next s and p shells. With either they were about 4% too small at O, and 3% too large at H. In four cells of amorphous InGaZnO₄, semicore potentials raised In's by 10%, Ga's by 9% and Zn's by 4%. No value here is corrected for that. In five defects' cells with the usual potentials, a cutoff of 600 eV or four k-points moved an element's in r²SCAN by under 1% on average. No larger cell was tried, and no second code has repeated a film.", "lab_check": "Against seven measured couplings of Zn, Ga and O in crystalline oxides and hydroxides, r²SCAN's median miss was 20%, which misses our bar of 15%, LAK's 20% and HSE06's 18%. r²SCAN's were 20 to 26% too small at three Ga, 43% at the one Zn, and up to 17% too large at three O. With semicore potentials, which we tried afterwards, its median miss was 18%. We found none at In or H, or in a film.", "summary_of": "Quadrupole couplings", "density_g/cm³": 6.57, "cells": 7, "the size of ²H's C_Q at an H on metal at charge +1, in MHz": {"values": 21, "how_many_of_those_are_of_a_form_that": {"lies over another that a wider search found at its site": 1, "relaxes to another structure in HSE06": 2}, "mean": {"r²SCAN": 0.052, "LAK": 0.054, "HSE06": 0.054}, "standard_deviation": {"r²SCAN": 0.013, "LAK": 0.013, "HSE06": 0.013}, "least": {"r²SCAN": 0.024, "LAK": 0.025, "HSE06": 0.025}, "most": {"r²SCAN": 0.067, "LAK": 0.069, "HSE06": 0.068}, "mean_by_the_atom's_neighbours,_or_for_a_hydroxyl's_H_by_its_O's": {"In2 (13 values)": {"r²SCAN": 0.05, "LAK": 0.053, "HSE06": 0.052}, "InGa (4 values)": {"r²SCAN": 0.062, "LAK": 0.065, "HSE06": 0.063}}}, "the size of ²H's C_Q at an H on metal at charge −1 (with two electrons trapped on metals), in MHz": {"values": 23, "how_many_of_those_are_of_a_form_that": {"is shallow in r²SCAN, and may ionise in a larger cell": 21, "lies over another that a wider search found at its site": 12, "is of a sort that in HSE06 is almost never as stable as charge +1, except in Ga-rich films with no In": 23, "leaves a lasting rearrangement of the film": 6, "relaxes to another structure in HSE06": 1}, "mean": {"r²SCAN": 0.054, "LAK": 0.057, "HSE06": 0.056}, "standard_deviation": {"r²SCAN": 0.013, "LAK": 0.014, "HSE06": 0.013}, "least": {"r²SCAN": 0.033, "LAK": 0.035, "HSE06": 0.035}, "most": {"r²SCAN": 0.084, "LAK": 0.087, "HSE06": 0.085}, "mean_by_the_atom's_neighbours,_or_for_a_hydroxyl's_H_by_its_O's": {"In (5 values)": {"r²SCAN": 0.056, "LAK": 0.058, "HSE06": 0.056}, "In2 (12 values)": {"r²SCAN": 0.05, "LAK": 0.052, "HSE06": 0.051}}}, "the size of ¹¹⁵In's C_Q at a metal with a share of the trapped electrons at charge −1 (with two electrons trapped on metals), in MHz": {"values": 32, "how_many_of_those_are_of_a_form_that": {"is shallow in r²SCAN, and may ionise in a larger cell": 30, "is of a sort that in HSE06 is almost never as stable as charge +1, except in Ga-rich films with no In": 32, "lies over another that a wider search found at its site": 14, "leaves a lasting rearrangement of the film": 6, "relaxes to another structure in HSE06": 1}, "mean": {"r²SCAN": 226, "LAK": 233, "HSE06": 241}, "standard_deviation": {"r²SCAN": 75, "LAK": 78, "HSE06": 79}, "least": {"r²SCAN": 95, "LAK": 95, "HSE06": 102}, "most": {"r²SCAN": 423, "LAK": 435, "HSE06": 448}, "mean_by_the_atom's_neighbours,_or_for_a_hydroxyl's_H_by_its_O's": {"3 O (6 values)": {"r²SCAN": 226, "LAK": 233, "HSE06": 240}, "3 O and 1 H (4 values)": {"r²SCAN": 187, "LAK": 194, "HSE06": 198}, "4 O (20 values)": {"r²SCAN": 228, "LAK": 234, "HSE06": 243}}}, "the size of ¹¹⁵In's C_Q at the nearest metal to an H on metal at charge +1, in MHz": {"values": 15, "mean": {"r²SCAN": 196, "LAK": 194, "HSE06": 205}, "standard_deviation": {"r²SCAN": 96, "LAK": 95, "HSE06": 101}, "least": {"r²SCAN": 64, "LAK": 61, "HSE06": 68}, "most": {"r²SCAN": 403, "LAK": 394, "HSE06": 422}, "mean_by_the_atom's_neighbours,_or_for_a_hydroxyl's_H_by_its_O's": {"4 O and 1 H (10 values)": {"r²SCAN": 202, "LAK": 199, "HSE06": 211}, "5 O and 1 H (3 values)": {"r²SCAN": 153, "LAK": 151, "HSE06": 161}}}, "the size of ¹¹⁵In's C_Q at the nearest metal to an H on metal at charge −1 (with two electrons trapped on metals), in MHz": {"values": 18, "how_many_of_those_are_of_a_form_that": {"is shallow in r²SCAN, and may ionise in a larger cell": 17, "lies over another that a wider search found at its site": 9, "is of a sort that in HSE06 is almost never as stable as charge +1, except in Ga-rich films with no In": 18, "leaves a lasting rearrangement of the film": 4, "relaxes to another structure in HSE06": 1}, "mean": {"r²SCAN": 259, "LAK": 257, "HSE06": 271}, "standard_deviation": {"r²SCAN": 115, "LAK": 113, "HSE06": 121}, "least": {"r²SCAN": 69, "LAK": 67, "HSE06": 73}, "most": {"r²SCAN": 481, "LAK": 473, "HSE06": 503}, "mean_by_the_atom's_neighbours,_or_for_a_hydroxyl's_H_by_its_O's": {"4 O and 1 H (12 values)": {"r²SCAN": 272, "LAK": 269, "HSE06": 284}, "5 O and 1 H (6 values)": {"r²SCAN": 233, "LAK": 233, "HSE06": 245}}}, "the size of ¹⁷O's C_Q at the most changed O within 4 Å at charge +1, in MHz": {"values": 21, "how_many_of_those_are_of_a_form_that": {"lies over another that a wider search found at its site": 1, "relaxes to another structure in HSE06": 2}, "mean": {"r²SCAN": 3.42, "LAK": 3.17, "HSE06": 3.6}, "standard_deviation": {"r²SCAN": 1.61, "LAK": 1.49, "HSE06": 1.68}, "least": {"r²SCAN": 1.37, "LAK": 1.21, "HSE06": 1.54}, "most": {"r²SCAN": 5.88, "LAK": 5.46, "HSE06": 6.19}, "mean_by_the_atom's_neighbours,_or_for_a_hydroxyl's_H_by_its_O's": {"In3 (7 values)": {"r²SCAN": 4.97, "LAK": 4.58, "HSE06": 5.25}, "In4 (4 values)": {"r²SCAN": 2.24, "LAK": 2.06, "HSE06": 2.36}}}, "the size of ¹⁷O's C_Q at the most changed O within 4 Å at charge −1 (with two electrons trapped on metals), in MHz": {"values": 23, "how_many_of_those_are_of_a_form_that": {"is shallow in r²SCAN, and may ionise in a larger cell": 21, "lies over another that a wider search found at its site": 12, "is of a sort that in HSE06 is almost never as stable as charge +1, except in Ga-rich films with no In": 23, "leaves a lasting rearrangement of the film": 6, "relaxes to another structure in HSE06": 1}, "mean": {"r²SCAN": 3.62, "LAK": 3.35, "HSE06": 3.8}, "standard_deviation": {"r²SCAN": 1.6, "LAK": 1.48, "HSE06": 1.66}, "least": {"r²SCAN": 0.68, "LAK": 0.58, "HSE06": 0.73}, "most": {"r²SCAN": 6.28, "LAK": 5.77, "HSE06": 6.49}, "mean_by_the_atom's_neighbours,_or_for_a_hydroxyl's_H_by_its_O's": {"In2Ga (4 values)": {"r²SCAN": 5.03, "LAK": 4.64, "HSE06": 5.24}, "In2Zn (4 values)": {"r²SCAN": 4.41, "LAK": 4.07, "HSE06": 4.61}, "In3 (4 values)": {"r²SCAN": 4.6, "LAK": 4.32, "HSE06": 4.82}, "In3Zn (3 values)": {"r²SCAN": 2.12, "LAK": 1.98, "HSE06": 2.25}, "In4 (3 values)": {"r²SCAN": 2.63, "LAK": 2.45, "HSE06": 2.76}}}, "the size of ⁷¹Ga's C_Q at a metal with a share of the trapped electrons at charge −1 (with two electrons trapped on metals), in MHz": {"values": 7, "how_many_of_those_are_of_a_form_that": {"is shallow in r²SCAN, and may ionise in a larger cell": 5, "lies over another that a wider search found at its site": 5, "is of a sort that in HSE06 is almost never as stable as charge +1, except in Ga-rich films with no In": 7, "leaves a lasting rearrangement of the film": 3, "relaxes to another structure in HSE06": 1}, "mean": {"r²SCAN": 20.8, "LAK": 21.3, "HSE06": 21.3}, "standard_deviation": {"r²SCAN": 14.1, "LAK": 14.4, "HSE06": 14.2}, "least": {"r²SCAN": 12.9, "LAK": 12.6, "HSE06": 13.1}, "most": {"r²SCAN": 52.4, "LAK": 53.3, "HSE06": 53.3}}, "the size of ⁷¹Ga's C_Q at the nearest metal to an H on metal at charge +1, in MHz": {"values": 6, "how_many_of_those_are_of_a_form_that": {"lies over another that a wider search found at its site": 1, "relaxes to another structure in HSE06": 2}, "mean": {"r²SCAN": 12.4, "LAK": 12.4, "HSE06": 12.8}, "standard_deviation": {"r²SCAN": 5.1, "LAK": 5.0, "HSE06": 5.2}, "least": {"r²SCAN": 6.7, "LAK": 6.7, "HSE06": 7.1}, "most": {"r²SCAN": 18.9, "LAK": 18.6, "HSE06": 19.3}}}